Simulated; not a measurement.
{"formula": "ThRhSiH", "space_group": "P4/nmm", "property": "orbital make-up of the electronic states", "method": {"name": "r²SCAN, with Löwdin's projections of the states", "program": "our DFT code", "known_error": "In our tests on 61 crystals, our DFT code and VASP agreed within 0.05 eV on a centre and 1 point on a share nine times in ten, but another choice of orbitals often changes a share by 10 to 60% of itself, and typically moves a centre by 0.1 eV, or by 0.3 for an early metal's d and 0.7 for a metal's p."}, "notes": ["Our DFT code projects the states on free atoms' orbitals, made orthogonal by Löwdin's method, and our own script averages over energy, so counts and shares are approximate.", "A shell's centre is the mean energy of the middle 80% of its filled states, over all its element's atoms, and its marks are the means around their 10% and 90% points. Its count includes its share of the bonds, so a formally empty shell has one too.", "Energies are from the Fermi level, and states are counted down to −12 eV, or −17 for Th 6d and Si 3p. A shell may have gaps between its marks, so its centre is a mean and needn't be a level. Weight in a distant band can pull a mark far out, and the centre too.", "Densities of states are of both spins, and are converged to about 5%, except beside narrow peaks and in dips. Those at the Fermi level are averaged over about 0.1 eV, so beside a steep edge they take in its tail.", "The rest of the states lies in shells that aren't named, such as most elements' outer s, or in no orbital, as between the atoms. Most metals' empty p shells aren't projected on, so their neighbours' counts and shares take in part of that weight.", "The d shell of Th is wide enough to take in part of the neighbours' states, so its weight in the filled states and at the Fermi level can be too high.", "The f shell of Th is empty in the free atom, so its count is mixed in from other states, and its weight in the filled states and at the Fermi level depends much on the projection.", "These states are calculated without spin–orbit coupling, which would split Th 5f and Th 6d."], "structure": {"origin_choice": 2, "cell": {"a": 4.081, "c": 7.567}, "sites": [["Th", "2c", 0.25, 0.25, 0.327], ["Rh", "2a", 0.75, 0.25, 0], ["Si", "2c", 0.25, 0.25, 0.8271], ["H", "2b", 0.75, 0.25, 0.5]], "relaxed_in": "r²SCAN", "starting_structure": "a calculated one from the Alexandria database"}, "values": {"filled_shells": {"Th 6d": {"electrons_per_atom": 2.7, "centre_eV": -3.32, "lower_mark_eV": -7.0, "upper_mark_eV": -0.5}, "Th 5f": {"electrons_per_atom": 0.6, "centre_eV": -2.3, "lower_mark_eV": -5.4, "upper_mark_eV": -0.3}, "Rh 4d": {"electrons_per_atom": 8.3, "centre_eV": -3.56, "lower_mark_eV": -5.8, "upper_mark_eV": -1.8}, "Si 3p": {"electrons_per_atom": 2.7, "centre_eV": -3.53, "lower_mark_eV": -5.8, "upper_mark_eV": -1.1}, "H 1s": {"electrons_per_atom": 1.1, "centre_eV": -5.11, "lower_mark_eV": -6.3, "upper_mark_eV": -2.9}}, "states_at_the_fermi_level_per_eV_per_atom": 0.37, "mean_states_per_eV_per_atom_in_ranges_from_the_fermi_level": {"−1.5 to 0 eV": 0.37, "−0.3 to 0 eV": 0.3, "0 to 0.3 eV": 0.41, "0 to 1.5 eV": 0.5}, "shares_at_the_fermi_level_percent": {"Th 6d": 35, "Rh 4d": 35, "Si 3p": 13, "Th 5f": 12, "H 1s": 1, "the rest": 4}, "states_at_the_fermi_level_per_eV_per_atom_of_its_element": {"Th 6d": 0.53, "Th 5f": 0.18, "Rh 4d": 0.52, "Si 3p": 0.2, "H 1s": 0.011}}, "ground_state": {"method": "r²SCAN", "program": "our DFT code", "energy_above_hull_meV_per_atom": 0, "magnetic_order": "none"}, "notes_on_the_results": {"notes": ["Within 1.5 eV of the Fermi level the density of states, per eV and atom and averaged over about 0.1 eV, is highest (1.07) at the upper end of that range. Within 1.5 eV of the Fermi level it is lowest (0.25) at −0.35 eV."]}, "run_times": {"this_property": ["Our DFT code, r²SCAN single point with density of states (8 atoms, 405 k-points, 2,304-point k-mesh for the density of states): 19 s on 16 vCPUs (Intel Xeon)."]}}